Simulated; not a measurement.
{"formula": "ZrNiCu4", "space_group": "F-43m", "property": "Bader charges", "method": {"name": "r²SCAN, with Bader's analysis of the density", "program": "our DFT code", "known_error": "In our tests on over 100 crystals, our DFT code's and VASP's mean charges of an element differed by 0.01 e in the median, and by about 0.3 e at most, in perchlorates, where our DFT code's match a calculation with all the electrons."}, "notes": ["A Bader charge is not an oxidation state: in a salt it's usually smaller, and in an alloy it also counts how the atoms share the space.", "Our own script averages the atoms' charges, and gives any maximum of the density on a bond between two like atoms of a non-metal or metalloid to those atoms.", "Electrons between the atoms, as in an electride, count as an atom's unless the density has a maximum there."], "structure": {"cell": {"a": 6.775}, "sites": [["Zr", "4a", 0, 0, 0], ["Ni", "4c", 0.25, 0.25, 0.25], ["Cu", "16e", 0.6241, 0.6241, 0.6241]], "relaxed_in": "r²SCAN", "starting_structure": "a calculated one from the Alexandria database"}, "values": {"mean_charges_e": {"Zr": 1.64, "Ni": -0.34, "Cu": -0.32}, "mean_basin_volumes_Å3": {"Zr": 13.4, "Ni": 14.5, "Cu": 12.5}}, "ground_state": {"method": "r²SCAN", "program": "our DFT code", "energy_above_hull_meV_per_atom": 27, "magnetic_order": "none"}, "run_times": {"this_property": ["Our DFT code, r²SCAN single point with Bader charges (6 atoms, 11×11×11 k-mesh): 17 s on 4 vCPUs (AMD EPYC)."]}}